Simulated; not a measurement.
{"formula": "La6CoBi2", "space_group": "Amm2", "property": "electric field gradients and quadrupole couplings", "method": {"name": "r²SCAN+rVV10", "program": "dft", "known_error": "In our tests on 74 crystals, none a known magnet or with a U, 83 quadrupole couplings lay typically 10% from the measured ones, but small ones can be far off, and in four salts with nearly degenerate d orbitals Fe's Mössbauer splittings were mostly 1.6 to 3 times too large."}, "notes": ["The gradients are for atoms at rest. Vzz is the tensor's principal value of largest size. A coupling is the size of eQVzz/h, for the isotope's tabulated quadrupole moment Q (Stone, IAEA, INDC(NDS)-0833, 2021, and for Bi arXiv:2503.19488). A site's number counts its element's sites in the structure's order. The gradients are calculated with harder PAW data than usual, which can change the gradients at elements other than Bi by about a tenth.", "Spin–orbit coupling is left out, which can move the gradients at and beside Bi. In our tests it moved some heavy elements' by next to nothing, and Bi's in Bi₂Se₃ by over half.", "The gradients are those of the magnetic state, whose order, uneven filling of the orbitals or slight distortion can give a site a gradient or an asymmetry that the structure's symmetry forbids. Where it makes a site's atoms differ, the largest is given. An NQR line leaves out the hyperfine field of that order, which would split it.", "The remaining notes are on the crystal's structure and ground state.", "r²SCAN puts the magnetic metals Cr, Fe and Co too low in energy beside many of their compounds, so one that has been made can seem unstable, most of all where that element is among its competing phases.", "r²SCAN+rVV10 can give a metal moments that are too large, or that the real one lacks, and can choose the wrong order."], "caution": "Some of these results are doubtful; see the notes after them.", "structure": {"cell": {"a": 4.334, "b": 15.338, "c": 8.643}, "sites": [["La", "2a", 0, 0, 0], ["La", "2b", 0.5, 0, 0.3666], ["La", "4d", 0, 0.2085, 0.3858], ["La", "4e", 0.5, 0.1132, 0.7057], ["Co", "2a", 0, 0, 0.6129], ["Bi", "4e", 0.5, 0.166, 0.0933]], "relaxed_in": "r²SCAN+rVV10", "starting_structure": "a calculated one from the Alexandria database"}, "values": {"sites": {"La1": {"Vzz_1e21_V_per_m2": 6.95, "asymmetry": 0.14, "isotope": "139La", "quadrupole_coupling_size_MHz": 34.6, "highest_NQR_line_MHz": 7.4}, "La2": {"Vzz_1e21_V_per_m2": 6.3, "asymmetry": 0.47, "isotope": "139La", "quadrupole_coupling_size_MHz": 31.4, "highest_NQR_line_MHz": 6.57}, "La3": {"Vzz_1e21_V_per_m2": 9.38, "asymmetry": 0.09, "isotope": "139La", "quadrupole_coupling_size_MHz": 46.7, "highest_NQR_line_MHz": 10.0}, "La4": {"Vzz_1e21_V_per_m2": 3.57, "asymmetry": 0.68, "isotope": "139La", "quadrupole_coupling_size_MHz": 17.8, "highest_NQR_line_MHz": 3.63}, "Co": {"Vzz_1e21_V_per_m2": 1.08, "asymmetry": 0.73, "isotope": "59Co", "quadrupole_coupling_size_MHz": 11.0, "highest_NQR_line_MHz": 2.23}, "Bi": {"Vzz_1e21_V_per_m2": -5.52, "asymmetry": 0.86, "Vzz_axis": "along a", "isotope": "209Bi", "quadrupole_coupling_size_MHz": 56.3, "highest_NQR_line_MHz": 8.81}}}, "ground_state": {"method": "r²SCAN+rVV10", "program": "dft", "energy_above_hull_meV_per_atom": 58, "magnetic_order": "ferromagnetic"}, "notes_on_the_results": {"notes": ["At La1, La2, La3, La4 and Co, a coarser mesh of k-points may change the gradient by up to a quarter, or by 0.04 × 10²¹ V/m² where it is small.", "Where the asymmetry is near 1, Vzz's sign and axis say little.", "The remaining notes are on the crystal's structure and ground state.", "The crystal's relaxation began in space group P-62m with 9 atoms in the primitive cell, and didn't keep that symmetry."]}, "run_times": {"this_property": ["r²SCAN+rVV10 single point with electric field gradients, 2 runs (9 atoms, spin-polarised, 800 eV cutoff): 7.0 min (660 k-points) and 14 min (1,440 k-points) on 16 vCPUs (AMD EPYC).", "r²SCAN+rVV10 single point (9 atoms, 432 k-points, spin-polarised): 11 min on 16 vCPUs (AMD EPYC).", "Together these used 8.6 vCPU-hours."]}}